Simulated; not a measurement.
{"series": "Wet etching of Si(GeH₃)(OH)₂–GeH₃, with 1 further water molecule", "what_changes": "the etchant", "about": "These values are gathered from the members' own records, and the series may have further members that aren't given here. A pair of members is compared in the methods that have both. The methods disagree on it if two put it in opposite orders, each by more than any stated margin, and it's otherwise too close to tell if one is within that margin. Signs are counted likewise. A percentage is null where the mean size is within the margin. Agreement between methods doesn't show that they're right.", "quantities": [{"quantity": "the free-energy barrier at 25 °C, in kJ/mol, as the largest rise from the separate reactants, their complex or an intermediate", "methods_and_checks": ["Each cluster is a free molecule, whose name gives the bond that breaks after a dash, or as atoms 1 and 2 of its SMILES, and one step's rate isn't a film's etch rate. The functionals' values are def2-TZVPD single points by PySCF 2.15.1, in SMD water unless another continuum is named, on B3LYP-D4's structures, which a learned potential proposed, and with B3LYP-D4's vibrations. Any CCSD(T) is Psi4 1.11's DLPNO, with MP2's correction to the basis limit and ωB97M-V's solvation. The separate reactants are the cluster alone, and the etchant with its waters, each at 1 mol/L but for water, which is pure. Every method's barrier is along the path whose top is the lowest found by ωB97M-V, though it may start from a minimum beside that path, and every method's highest free energy is on that same path, which needn't be the lowest by the other methods. These calculations missed their check against measurements. ωB97M-V's barriers are 13 kJ/mol (17%) off on average for molecules in water, and order 49 of 53 clearly different pairs rightly, but its differences are about as far off as the measured ones are large. Against films' etch rates it's 27 kJ/mol (30%) off for Si, Ge and their compounds, and 44 (54%) too low for metals' oxides. It orders only 24 of 35 clear pairs of films rightly, and wrongly makes nitride faster than silica in dilute HF, and Ge slower than Si in H₂O₂.", {"for": ["OH⁻", "F⁻", "HF₂⁻", "HO₂⁻, as an oxidant"], "about": "The continuum alone hydrates a small ion too weakly, so with few waters the separate reactants lie too high, by tens of kJ/mol where there are none, and the levels above them are too low. The barrier can still be much higher, with so little water to carry a proton or hydrate the group that leaves."}, {"for": ["OH⁻"], "about": "Water's own path also runs in such a bath, so a barrier above water's doesn't mean that this etchant slows the step."}, {"for": ["H₂O₂, as an oxidant", "HO₂⁻, as an oxidant"], "about": "In our oxidations by peroxides, ωB97M-V is on average 14 kJ/mol (about 12% of the barrier) above CCSD(T) at 100 highest saddles whose O–O is over 1.7 Å, by up to 49, but on average level with it at 292 shorter ones. So a barrier with a long O–O is probably too high, and its choice between two mechanisms with unlike O–O lengths is unreliable."}, {"for": ["H₂O₂, as an oxidant", "HO₂⁻, as an oxidant"], "about": "The products' complex is the lowest oxidised form that was found, which may lie further steps beyond the last saddle."}], "members": [{"member": "water", "note": "Direct.", "ωB97M-V": 87.5, "PBE0-D3(BJ)": 89.1, "r²SCAN-D4": 79.6, "LC-ωPBE-D3(BJ)": 106.0, "ωB97M-V in C-PCM": 93.7}, {"member": "OH⁻", "note": "Associative.", "ωB97M-V": 51.7, "PBE0-D3(BJ)": 57.3, "r²SCAN-D4": 54.9, "LC-ωPBE-D3(BJ)": 52.0, "ωB97M-V in C-PCM": 50.7}, {"member": "HF", "note": "Associative.", "ωB97M-V": 78.7, "PBE0-D3(BJ)": 83.1, "r²SCAN-D4": 72.4, "LC-ωPBE-D3(BJ)": 93.8, "ωB97M-V in C-PCM": 85.1}, {"member": "F⁻", "note": "Associative.", "ωB97M-V": 19.1, "PBE0-D3(BJ)": 30.2, "r²SCAN-D4": 28.1, "LC-ωPBE-D3(BJ)": 23.9, "ωB97M-V in C-PCM": 24.9}, {"member": "HF₂⁻", "note": "Associative.", "ωB97M-V": 45.2, "PBE0-D3(BJ)": 51.6, "r²SCAN-D4": 44.2, "LC-ωPBE-D3(BJ)": 64.2, "ωB97M-V in C-PCM": 43.6}, {"member": "H₂O₂, as an oxidant", "note": "Oxidation in several steps.", "ωB97M-V": 105.4, "PBE0-D3(BJ)": 102.0, "LC-ωPBE-D3(BJ)": 116.5, "ωB97M-V in C-PCM": 106.5}, {"member": "HO₂⁻, as an oxidant", "note": "Oxidation in several steps.", "ωB97M-V": 29.4, "PBE0-D3(BJ)": 35.2, "r²SCAN-D4": 30.8, "LC-ωPBE-D3(BJ)": 35.3, "ωB97M-V in C-PCM": 20.9}]}, {"quantity": "the path's highest free energy above the separate reactants at 25 °C, in kJ/mol", "methods_and_checks": ["Each cluster is a free molecule, whose name gives the bond that breaks after a dash, or as atoms 1 and 2 of its SMILES, and one step's rate isn't a film's etch rate. The functionals' values are def2-TZVPD single points by PySCF 2.15.1, in SMD water unless another continuum is named, on B3LYP-D4's structures, which a learned potential proposed, and with B3LYP-D4's vibrations. Any CCSD(T) is Psi4 1.11's DLPNO, with MP2's correction to the basis limit and ωB97M-V's solvation. The separate reactants are the cluster alone, and the etchant with its waters, each at 1 mol/L but for water, which is pure. Every method's barrier is along the path whose top is the lowest found by ωB97M-V, though it may start from a minimum beside that path, and every method's highest free energy is on that same path, which needn't be the lowest by the other methods. These calculations missed their check against measurements. ωB97M-V's barriers are 13 kJ/mol (17%) off on average for molecules in water, and order 49 of 53 clearly different pairs rightly, but its differences are about as far off as the measured ones are large. Against films' etch rates it's 27 kJ/mol (30%) off for Si, Ge and their compounds, and 44 (54%) too low for metals' oxides. It orders only 24 of 35 clear pairs of films rightly, and wrongly makes nitride faster than silica in dilute HF, and Ge slower than Si in H₂O₂.", {"for": ["OH⁻", "F⁻", "HF₂⁻", "HO₂⁻, as an oxidant"], "about": "The continuum alone hydrates a small ion too weakly, so with few waters the separate reactants lie too high, by tens of kJ/mol where there are none, and the levels above them are too low. The barrier can still be much higher, with so little water to carry a proton or hydrate the group that leaves."}, {"for": ["OH⁻"], "about": "Water's own path also runs in such a bath, so a barrier above water's doesn't mean that this etchant slows the step."}, {"for": ["H₂O₂, as an oxidant", "HO₂⁻, as an oxidant"], "about": "In our oxidations by peroxides, ωB97M-V is on average 14 kJ/mol (about 12% of the barrier) above CCSD(T) at 100 highest saddles whose O–O is over 1.7 Å, by up to 49, but on average level with it at 292 shorter ones. So a barrier with a long O–O is probably too high, and its choice between two mechanisms with unlike O–O lengths is unreliable."}, {"for": ["H₂O₂, as an oxidant", "HO₂⁻, as an oxidant"], "about": "The products' complex is the lowest oxidised form that was found, which may lie further steps beyond the last saddle."}], "members": [{"member": "water", "ωB97M-V": 87.5, "PBE0-D3(BJ)": 89.1, "r²SCAN-D4": 79.6, "LC-ωPBE-D3(BJ)": 106.0, "ωB97M-V in C-PCM": 93.7}, {"member": "OH⁻", "ωB97M-V": 22.6, "PBE0-D3(BJ)": 24.9, "r²SCAN-D4": 16.6, "LC-ωPBE-D3(BJ)": 29.2, "ωB97M-V in C-PCM": 2.7}, {"member": "HF", "ωB97M-V": 78.7, "PBE0-D3(BJ)": 83.1, "r²SCAN-D4": 72.4, "LC-ωPBE-D3(BJ)": 93.8, "ωB97M-V in C-PCM": 85.1}, {"member": "F⁻", "ωB97M-V": 6.3, "PBE0-D3(BJ)": 13.2, "r²SCAN-D4": 4.7, "LC-ωPBE-D3(BJ)": 14.9, "ωB97M-V in C-PCM": 6.0}, {"member": "HF₂⁻", "ωB97M-V": 45.2, "PBE0-D3(BJ)": 51.6, "r²SCAN-D4": 43.6, "LC-ωPBE-D3(BJ)": 64.2, "ωB97M-V in C-PCM": 43.6}, {"member": "H₂O₂, as an oxidant", "ωB97M-V": 105.4, "PBE0-D3(BJ)": 102.0, "LC-ωPBE-D3(BJ)": 116.5, "ωB97M-V in C-PCM": 106.5}, {"member": "HO₂⁻, as an oxidant", "ωB97M-V": 17.2, "PBE0-D3(BJ)": 19.2, "r²SCAN-D4": 9.1, "LC-ωPBE-D3(BJ)": 27.2, "ωB97M-V in C-PCM": -6.8}]}, {"quantity": "the free energy of the whole reaction with the neutral reagent, between separate molecules with no explicit water at 25 °C, in kJ/mol", "methods_and_checks": ["Each cluster is a free molecule, whose name gives the bond that breaks after a dash, or as atoms 1 and 2 of its SMILES, and one step's rate isn't a film's etch rate. The functionals' values are def2-TZVPD single points by PySCF 2.15.1, in SMD water unless another continuum is named, on B3LYP-D4's structures, which a learned potential proposed, and with B3LYP-D4's vibrations. Any CCSD(T) is Psi4 1.11's DLPNO, with MP2's correction to the basis limit and ωB97M-V's solvation. The separate reactants are the cluster alone, and the etchant with its waters, each at 1 mol/L but for water, which is pure.", "Against eight measured equilibria, ωB97M-V's net reactions are 28 kJ/mol (109%) too favourable for the four in which HF replaces a borate's OH, and 6 (47%) off on average for the rest.", {"for": ["HF"], "about": "Against the NBS tables (Wagman et al., J. Phys. Chem. Ref. Data 11, Suppl. 2, 1982), ωB97M-V in SMD hydrates a lone HF 14 kJ/mol (43%) too weakly, and a water 4 kJ/mol (16%) too strongly, which by itself makes the side with HF too high."}], "members": [{"member": "water", "ωB97M-V": -110.1, "PBE0-D3(BJ)": -94.5, "r²SCAN-D4": -108.8, "LC-ωPBE-D3(BJ)": -100.9, "CCSD(T)": -106.2, "ωB97M-V in C-PCM": -114.1}, {"member": "HF", "ωB97M-V": -146.1, "PBE0-D3(BJ)": -128.3, "r²SCAN-D4": -145.7, "LC-ωPBE-D3(BJ)": -135.7, "CCSD(T)": -141.7, "ωB97M-V in C-PCM": -146.4}, {"member": "H₂O₂, as an oxidant", "ωB97M-V": -470.1, "PBE0-D3(BJ)": -449.2, "r²SCAN-D4": -461.9, "LC-ωPBE-D3(BJ)": -463.4, "CCSD(T)": -476.9, "ωB97M-V in C-PCM": -467.3}], "agreement": {"margin": 4.0, "all methods": {"on_each_member's_sign": {"agree": 3, "disagree": 0}, "on_each_pair's_order": {"agree": 3, "disagree": 0}}, "PBE0-D3(BJ) against ωB97M-V": {"on_each_member's_sign": {"agree": 3, "disagree": 0}, "on_each_pair's_order": {"agree": 3, "disagree": 0}, "mean_difference": 18.1, "mean_absolute_difference_as_percent_of_the_mean_size": 7.5, "mean_absolute_difference_in_changes_between_members_as_percent_of_their_mean_size": 1.5}, "r²SCAN-D4 against ωB97M-V": {"on_each_member's_sign": {"agree": 3, "disagree": 0}, "on_each_pair's_order": {"agree": 3, "disagree": 0}, "mean_difference": 3.3, "mean_absolute_difference_as_percent_of_the_mean_size": 1.4, "mean_absolute_difference_in_changes_between_members_as_percent_of_their_mean_size": 2.2}, "LC-ωPBE-D3(BJ) against ωB97M-V": {"on_each_member's_sign": {"agree": 3, "disagree": 0}, "on_each_pair's_order": {"agree": 3, "disagree": 0}, "mean_difference": 8.77, "mean_absolute_difference_as_percent_of_the_mean_size": 3.6, "mean_absolute_difference_in_changes_between_members_as_percent_of_their_mean_size": 1.0}, "CCSD(T) against ωB97M-V": {"on_each_member's_sign": {"agree": 3, "disagree": 0}, "on_each_pair's_order": {"agree": 3, "disagree": 0}, "mean_difference": 0.5, "mean_absolute_difference_as_percent_of_the_mean_size": 2.1, "mean_absolute_difference_in_changes_between_members_as_percent_of_their_mean_size": 3.1}, "ωB97M-V in C-PCM against ωB97M-V": {"on_each_member's_sign": {"agree": 3, "disagree": 0}, "on_each_pair's_order": {"agree": 3, "disagree": 0}, "mean_difference": -0.5, "mean_absolute_difference_as_percent_of_the_mean_size": 1.0, "mean_absolute_difference_in_changes_between_members_as_percent_of_their_mean_size": 1.9}}}]}